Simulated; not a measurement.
{"formula": "Yb(OH)2Cl", "space_group": "Pnma", "property": "band gap and magnetic moments under pressure", "method": {"name": "r²SCAN+rVV10, from cells of slightly less and more volume with the shape and atoms relaxed, at 0 K", "program": "dft", "known_error": "In our tests of r²SCAN on nine mostly stiff crystals without moments, the gap's dE/d ln V was on average 1.0 eV from the measured one and its dE/dP 7 meV per GPa, though a soft crystal's error per GPa can be many times that, and those tests say nothing of a magnet's slopes."}, "notes": ["Its molecules, chains or layers are only weakly bound to one another, so the modulus, and any slope per GPa, is rough.", "The slopes leave out spin–orbit coupling, which can change them.", "The remaining notes are on the crystal's structure and ground state.", "r²SCAN binds trivalent Yb too weakly, by about 0.6 eV for each Yb atom beyond its usual error, and divalent YbCl₂ by 0.4, in our tests against measurement. It also puts Yb's filled 4f levels too high, which narrows the gap of a compound of divalent Yb or closes it.", "Beside the open 4f shell of trivalent Ce, Eu or Yb, the gap in r²SCAN+rVV10 usually opens at the 4f levels, and was 4 to 8 times too narrow in our tests on five oxides.", "r²SCAN+rVV10 can choose the wrong magnetic order, or give one to a crystal that really has none."], "caution": "Some of these results are doubtful; see the notes after them.", "structure": {"cell": {"a": 12.559, "b": 3.53, "c": 6.11}, "sites": [["Yb", "4c", 0.0546, 0.25, 0.2515], ["O", "4c", 0.0453, 0.25, 0.8678], ["O", "4c", 0.4185, 0.25, 1.0014], ["H", "4c", 0.1165, 0.25, 0.8063], ["H", "4c", 0.3453, 0.25, 0.0515], ["Cl", "4c", 0.2869, 0.25, 0.6054]], "relaxed_in": "r²SCAN+rVV10", "starting_structure": "a calculated one from the Materials Project"}, "values": {"gap_slope_with_pressure_meV_per_GPa": 36.2, "gap_slope_with_log_volume_eV": -2.19, "least_direct_gap_slope_with_log_volume_eV": -2.28, "log_moment_slope_with_log_volume": -0.02, "hydrostatic_bulk_modulus_GPa": 60.4}, "ground_state": {"method": "r²SCAN+rVV10", "program": "dft", "energy_above_hull_meV_per_atom": 0, "band_gap_eV": 0.69, "band_gap_with_spin_orbit_eV": 0.74, "magnetic_order": "antiferromagnetic"}, "notes_on_the_results": {"notes": ["With 2% less and more volume (steps of 0.02 in ln V), and the shape and atoms relaxed, in the same magnetic order, the pressure changes by +1.29 and −1.13 GPa, which is a bulk modulus of 60.4 GPa. Each 1% of volume changes a by 0.50%, b by 0.10% and c by 0.40%.", "The r²SCAN+rVV10 gap changes by +47 meV when squeezed and by −40 meV when stretched, so dE/d ln V is −2.19 eV and dE/dP is 36.2 meV per GPa.", "The least direct gap changes by +49 meV when squeezed and by −42 meV when stretched, so its dE/d ln V is −2.28 eV and its dE/dP is 37.8 meV per GPa.", "The integral of the spin density's size, which is 0.17 μB per atom, changes by +0.04% when squeezed and by −0.05% when stretched, so d ln m/d ln V is −0.02.", "Its elastic constants didn't settle whether the structure is mechanically stable, and these results are for it with its symmetry kept."]}, "run_times": {"this_property": ["r²SCAN+rVV10 relaxation in a fixed cell, 4 runs (24 atoms, 162 k-points, spin-polarised): from 3.8 min (4 steps) to 7.8 min (7 steps) on 16 vCPUs (AMD EPYC), summing to 21 min.", "r²SCAN+rVV10 relaxation in a fixed cell, 2 runs (24 atoms, 162 k-points, spin-polarised): 7.2 min (6 steps) and 9.8 min (7 steps) on 32 vCPUs (AMD EPYC).", "r²SCAN+rVV10 relaxation in a fixed cell, with its SCF unconverged, 2 runs (24 atoms, 162 k-points, spin-polarised): 3.7 to 4.5 min each on 16 vCPUs (AMD EPYC).", "r²SCAN+rVV10 single point with band energies, 3 runs (24 atoms, 162 k-points, bands at 22 k-points, spin-polarised): 32 to 42 s each on 16 vCPUs (AMD EPYC), summing to 1.8 min.", "Together these used 17 vCPU-hours."]}}